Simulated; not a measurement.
{"step": "TiCl4* + AlH2* → AlH2Cl* + TiCl3*", "face": "Al₃Ti(110)", "about": "Part of a network of reactions for the thermal atomic layer deposition of Al3Ti on itself. The slab was cut from the crystal at rev-vdW-DF2's lattice (a = 3.833, c = 8.610 Å), and is 8.1 Å thick, with its lowest 57% of atoms held and Al outermost. In rev-vdW-DF2 it had the lowest surface energy of 23 endings of 9 low-index faces that aren't polar, each in its smallest cell, at chemical potentials midway between those of the film's equilibria with its two neighbouring solids. In rev-vdW-DF2's tests of this slab with Cl, CO and an adatom, a finer k-mesh than the energies' moved an energy of adsorption by up to 0.03 eV (1.9%), a wider cell (where the site was the same) by 0.007 eV (0.5%), and more held layers by 0.07 eV (4.5%), where the percentages are of those energies' mean size.", "method": "Plane-wave PAW DFT in our DFT code. rev-vdW-DF2 made the structures and vibrations, from starts that learned potentials proposed, and r²SCAN+rVV10, optB88-vdW and RPBE are single points on those structures. optB88-vdW is close kin to rev-vdW-DF2, so their agreement shows little, and RPBE has no dispersion, so it binds large fragments too weakly. A star marks what is adsorbed. Each fragment is alone in its cell on a clean face, where a film that grows is crowded and rough. Energies are electronic, with no zero-point energy unless they say so. The slab is Al66Ti18, with its lowest 48 atoms held, in a cell of 1.40 nm² by 25 Å, with a dipole correction. Its k-mesh is 2×2 shifted for structures and 3×3 shifted for energies, which are extrapolated from a Gaussian smearing of 0.2 eV. Each energy had a search for lower electronic states. rev-vdW-DF2's also tested for a magnet, and the other methods have spin only where it found one. Wavenumbers are with the slab held still, so by the reduced mass the stretch of a bond to one of its atoms is too low, by up to about half where that atom is much the lighter. Reactants and products are each at their lowest found, and apart, from runs that aren't among those timed here. For a metal complex that any cycle doses, a whole silane, H2, O2, O3 and N2O, that is only among the forms in which it lands from the gas. Atoms count as bonded within 1.22 times the sum of their covalent radii plus 0.1 Å, and hollows of different stacking aren't told apart.", "search": "The learned potential PET-MAD began 18 scans and 40 guesses with the bonds half made, and refined the lowest, which it also tried at 24 other places. Another learned potential climbed from 32 copies of the lowest tops. DFT tried 2 of the lowest paths, and a lower one may exist. Moves between sites and conformers are taken to be faster than the step. One calculator jumped between all these structures, which is the likely cause of any warning on its trajectory's energy.", "known_errors": ["Against 15 barriers of small molecules on Ru, Rh, Ir and NiAl, derived from measurements (three are those of functionals that match molecular beams, one of them RPBE), the mean absolute error was 0.41 eV (46% of the mean size) in rev-vdW-DF2, 0.50 (55%) in r²SCAN+rVV10, 0.35 (39%) in optB88-vdW and 0.16 (18%) in RPBE. On average rev-vdW-DF2 put the 7 from the gas 0.56 eV (77%) too low, the 5 splittings on the surface 0.29 eV (31%) too low and the 3 recombinations 0.28 eV (22%) too high. In rev-vdW-DF2, 29 differences between them of over 0.2 eV (0.87 on average) were 58% off, and 86% had the right sign. So rev-vdW-DF2 missed our pass mark (0.2 eV and 25%, with differences under 50% off and 85% right in sign). RPBE met it. Trends between faces are barely tested. No measured case had a halogen, a precursor or a large ligand, or was on Mo or a silicide.", "In all 26 whole reactions that were checked against tabulated enthalpies (of metal halides, carbonyls and RuO₄), all four methods put the way from the gaseous precursor to the film too far uphill, by a mean 1.6 to 1.9 eV a molecule (47% to 57% of the mean size). Their spread doesn't show this error, and how it's shared among the steps is unknown.", "A random 162 steps were searched again on PET-MAD alone, about three times as hard and from another seed. In rev-vdW-DF2 its top was over 0.1 eV lower (about 14% of a typical barrier) in 24, and that much higher in 11. Only 10 of the lower ones were converged saddles that lead to the products, and those were at most 0.5 eV lower.", "As a test of the program alone, VASP made r²SCAN+rVV10 single points on the same structures for 1099 steps of smaller fragments without spin. Its barriers differed from our DFT code's by a mean 0.004 eV (0.6% of their mean size), and by at most 0.03."], "outcome": "The top is a saddle that was converged on DFT's forces, with a negative curvature along its mode. DFT relaxations from its two sides gave the structures before and after it. Those could stop at 0.05 eV/Å, so either may be a shelf and no true minimum.", "top_above_the_reactants_eV": {"rev-vdW-DF2": 0.38, "r²SCAN+rVV10": 0.3, "optB88-vdW": 0.38, "RPBE": 0.34, "range": "0.08 eV, 23% of their mean size (0.08 eV without RPBE)"}, "reaction_energy_eV": {"rev-vdW-DF2": 0.11, "r²SCAN+rVV10": -0.05, "optB88-vdW": 0.1, "RPBE": -0.1, "range": "0.21 eV, of values near zero (0.16 eV without RPBE)", "signs": "differ"}, "rates": {"about": "By transition-state theory, at kT/h over the highest in free energy of the top and the two sides, with no tunnelling, diffusion or count of equivalent paths. Where two fragments meet, a constant is per site, and is to be multiplied by both coverages. The adsorbate's atoms vibrate harmonically on a rigid slab, with imaginary modes and those under 50 cm⁻¹ raised to that, which understates the entropy of what is loosely bound.", "°C": [200, 300, 400], "forward": {"rev-vdW-DF2_zero_point_change_to_the_top_eV": -0.01, "rev-vdW-DF2_prefactor_over_the_top_at_300_°C_per_s": "1.0e+13", "log10_rate_constant_per_s": {"rev-vdW-DF2": [9.0, 9.7, 10.2], "r²SCAN+rVV10": [9.9, 10.5, 10.9], "optB88-vdW": [9.1, 9.8, 10.3], "RPBE": [9.5, 10.1, 10.6], "range": [0.9, 0.8, 0.7], "range_without_RPBE": [0.9, 0.8, 0.7]}}, "backward": {"rev-vdW-DF2_zero_point_change_to_the_top_eV": -0.03, "rev-vdW-DF2_prefactor_over_the_top_at_300_°C_per_s": "2.1e+12", "log10_rate_constant_per_s": {"rev-vdW-DF2": [9.7, 10.2, 10.5], "r²SCAN+rVV10": [8.9, 9.5, 10.0], "optB88-vdW": [9.7, 10.2, 10.5], "RPBE": [7.9, 8.7, 9.3], "range": [1.8, 1.5, 1.2], "range_without_RPBE": [0.8, 0.7, 0.5]}}}, "in_rev-vdW-DF2": {"apart": {"TiCl4*": "Ti to 4 Al and 1 Ti; Cl to 1 Al (×4)", "AlH2*": "Al to 3 Al and 1 Ti; H to 1 Al", "AlH2Cl*": "Al to 2 Al and 1 Ti; H to 1 Al (×2)", "TiCl3*": "Ti to 4 Al and 1 Ti; Cl to 1 Al (×3)"}, "along_the_path": {"before": {"eV_against_the_top_on_the_structures_mesh": -0.34, "parting_Ti1–Cl2_Å": 2.41, "forming_Cl2–Al6_Å": 3.16, "bonded": "Ti to 4 Al and 1 Ti; Cl to 1 Al (×4); Al to 3 Al and 1 Ti; H to 1 Al"}, "top": {"eV_against_the_top_on_the_structures_mesh": 0.0, "parting_Ti1–Cl2_Å": 3.79, "forming_Cl2–Al6_Å": 2.26, "bonded": "Ti to 4 Al and 1 Ti; Cl to 1 Al (×4); Al to 3 Al and 1 Ti; H to 1 Al"}, "after": {"eV_against_the_top_on_the_structures_mesh": -0.25, "parting_Ti1–Cl2_Å": 4.89, "forming_Cl2–Al6_Å": 2.15, "bonded": "Ti to 4 Al and 1 Ti; Cl to 1 Al (×3); Al to 4 Al and 1 Ti; H to 1 Al (×2)"}}, "at_the_top": {"bonds_to_the_slab_Å": {"Ti1–Ti(s)": [2.68], "Ti1–Al(s)": [2.84, 2.93, 2.95, 3.09], "Cl2–Al(s)": [2.62], "Cl3–Al(s)": [2.38], "Cl4–Al(s)": [2.36], "Cl5–Al(s)": [2.56], "Al6–Al(s)": [2.62, 2.84, 2.95], "Al6–Ti(s)": [2.77], "H8–Al(s)": [1.73]}, "own_bonds_Å": {"Ti1–Cl3": 2.39, "Ti1–Cl4": 2.43, "Ti1–Cl5": 2.32, "Cl2–Al6": 2.26, "Al6–H7": 1.62, "Al6–H8": 1.79}, "bader_charge_e": -2.01, "bader_charges_e": {"Ti1": 1.18, "Cl2": -0.84, "Cl3": -0.75, "Cl4": -0.76, "Cl5": -0.7, "Al6": 1.43, "H7": -0.72, "H8": -0.85}, "work_function_eV": {"clean": 4.3, "with_it": 4.78}, "d_band_centre_of_the_bonded_atoms_when_clean_eV": 1.23, "moment_of_the_cell_μB": 0.48, "largest_move_of_a_slab_atom_Å": 0.12, "wavenumbers_cm-1": "36i 53 65 74 88 103 120 127 134 142 155 174 183 238 272 288 353 357 395 482 607 1115 1327 1699", "structure_Å": "Ti1 0.00 0.00 1.46; Cl2 -1.57 3.29 2.50; Cl3 1.40 1.71 2.38; Cl4 1.48 -1.69 2.39; Cl5 -1.87 -1.02 2.36; Al6 -3.31 4.23 1.40; H7 -4.09 5.33 2.31; H8 -4.32 2.78 1.69; Ti(s) -0.12 0.08 -1.22; Al(s) -1.53 -2.07 0.05; Al(s) 1.26 2.28 0.07; Al(s) 1.27 -2.14 0.09; Al(s) -1.49 2.32 0.07; Ti(s) -2.84 4.39 -1.32; Al(s) -4.25 2.17 0.07; Al(s) -4.20 6.53 0.00"}}, "doubts": ["Some of these results are doubtful; see the notes after them."], "notes_on_the_results": {"doubts": ["TiCl3* has a moment in r²SCAN+rVV10 that differs from rev-vdW-DF2's by over 2 μB, so that energy may include the slab's own magnetism.", "The top has a moment in r²SCAN+rVV10 that differs from rev-vdW-DF2's by over 2 μB, so that energy may include the slab's own magnetism."]}, "run_times": ["a search for a fragment's poses with the learned potential PET-MAD (89 atoms): 658 s on 16 vCPUs (AMD EPYC).", "a search for a step's saddles with the learned potential PET-MAD (92 atoms): 964 s on 16 vCPUs (Intel Xeon).", "rev-vdW-DF2 search for a saddle and its ends in our DFT code, with the learned potential PET-MAD choosing the steps (92 atoms): 1,715 s on 16 vCPUs (Intel Xeon).", "rev-vdW-DF2 relaxation of a slab in our DFT code (84 atoms): 22 s on 16 vCPUs (AMD EPYC).", "rev-vdW-DF2 single point on a slab in our DFT code, with a search for lower electronic states, 3 runs (84 to 92 atoms): 16 to 292 s each on 16 vCPUs (AMD EPYC).", "r²SCAN+rVV10 single point on a slab in our DFT code, with a search for lower electronic states, 2 runs (84 to 92 atoms): 87 to 2,030 s each on 16 vCPUs (AMD EPYC, Intel Xeon).", "optB88-vdW single point on a slab in our DFT code, with a search for lower electronic states, 2 runs (84 to 92 atoms): 23 to 195 s each on 16 vCPUs (AMD EPYC).", "RPBE single point on a slab in our DFT code, with a search for lower electronic states, 2 runs (84 to 92 atoms): 21 to 137 s each on 16 vCPUs (AMD EPYC).", "searches for saddles and their ends with a learned potential, and not DFT (92 atoms): 24 s on one shared H100.", "rev-vdW-DF2 force constants of an adsorbate by finite differences in our DFT code, 2 runs (92 atoms): 604 to 678 s each on 16 vCPUs (Intel Xeon)."]}